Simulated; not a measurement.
{"film": "amorphous La₂Hf₂O₇", "guest": "W", "charge": "+4", "method": "Plane-wave PAW DFT in our DFT code, at Γ, in fixed periodic cells with one added atom of the guest. Many starts were proposed by a learned potential, and r²SCAN found every structure here, with a cutoff of 330 eV, coarse grids and a held total spin. Energies are single points at those structures, with a free spin and the program's search for lower electronic states, in r²SCAN, r²SCAN+rVV10 and PBEsol at 570 eV, and in HSE06 and DD-PBE0 at 510 eV. (The cutoffs are smooth, and the program's warnings quote their upper ends, 10% higher.) Another method may prefer another site, spin or path than r²SCAN's. DD-PBE0 is PBE0 with 1/ε∞ of exact exchange, here 0.24. A full shell with a wide gap was tested for a magnetic state only in r²SCAN. There is no spin–orbit coupling, and no thermal or zero-point term. A cell's highest filled and lowest empty Kohn–Sham levels are given where they lie at the guest, shifted for its images, which can put them outside the gap.", "cells": "The film is modelled by 6 periodic cells, with no surface, which were chosen from 8 for a low energy and a wide gap. First the learned potential PET-MAD-S 1.6 quenched them from the melt at a median rate of about 80 K/ps, with springs to keep hot anions from pairing. r²SCAN, in an earlier build of our DFT code, then aged each by keeping whichever of over 100 local disturbances lowered it, and r²SCAN+rVV10 relaxed it to zero stress. This record uses 2 of them.", "check_against_measurements": "This film and charge haven't been checked. In the method's main check, which it missed, singly charged ions' barriers in SiO₂ and As₂Se₃ were about a quarter too low. Six looser comparisons were from 56% too low to 31% too high, and four disputed or doubtful measurements were missed by factors of 2 to 9.", "known_errors": "Cells' barriers scatter by a median 21% of their mean. A missed chain leaves a barrier too high, and a missed site too low. Searched twice as hard from another seed, 11 barriers under 2.8 eV moved by a mean of 7% (37% at worst). Higher ones are usually too high: 11 moved by a mean of 12% (39% at worst), mostly downwards. The RPA, at r²SCAN's structures, differed from 113 full shells' barriers by a mean of 4%, and VASP's r²SCAN from 14 barriers by 1%. In cells four times as large, 9 barriers at charge +1 moved by a mean of 1.4%, and 3 other saddles weren't found again. Real films have rarer and deeper traps, and other defects, than a few small cells do.", "film_alone": {"atoms_in_a_cell": {"Hf": 20, "La": 20, "O": 70}, "density_g_per_cm3": 7.73, "r²SCAN_permittivity_at_Γ_as_a_median_of_three_cells": {"static": 21.91, "optical": 4.13}, "gap_at_Γ_eV": {"r²SCAN": 4.1, "r²SCAN+rVV10": 4.03, "PBEsol": 3.6, "HSE06": 5.19, "DD-PBE0": 5.84}}, "definitions": "A cell's barrier is the highest top on the lowest chain of hops found that takes the guest from its lowest site to a site at least 10 Å away, and counts from the lowest site. The search, in r²SCAN, pulled the guest from the low sites in many directions, ran elastic bands between some of them, converged the saddles that mattered, and relaxed to both sides of each. The other methods were run only at the first site and r²SCAN's one or two highest tops, so they can miss their own highest. It's that atom's own barrier, with no field and no other defect. The charge is the whole cell's, and the barrier has no correction for its images. The film's strain energy is that of its atoms as they stand, with the guest taken away, over the untouched film. Its lasting change compares the last site with the first, each emptied and relaxed. Two of the film's atoms count as bonded up to 0.33 Å over their covalent radii's sum, unless both are Si, Ge, B or P and they share two or more N, O or C neighbours. A bond is listed as broken or made only if their distance also changes by over 0.5 Å, and a metal's contacts with metals, Si or Ge aren't listed.", "this_charge's_mean_energy_over_the_stablest_at_mid-gap_eV": {"r²SCAN": 0.0, "HSE06": 0.0}, "mean_barrier_eV": {"r²SCAN": 5.39, "r²SCAN+rVV10": 5.39, "PBEsol": 4.89, "HSE06": 5.44, "DD-PBE0": 5.44}, "methods_spread_percent_of_r²SCAN's": 10, "methods_agree_on_the_cells'_order": true, "rates": {"about": "log₁₀ of the rate a second of such a move, from each method's mean barrier, with an assumed prefactor of 10¹³ a second, no field, and the film and the charge unchanged. An error of 0.2 eV is 1.5 powers of ten at 400 °C.", "100 °C": {"r²SCAN": -59.8, "r²SCAN+rVV10": -59.8, "PBEsol": -53.0, "HSE06": -60.5, "DD-PBE0": -60.5, "r²SCAN's_slowest_and_fastest_cells": [-77.0, -42.4]}, "400 °C": {"r²SCAN": -27.4, "r²SCAN+rVV10": -27.4, "PBEsol": -23.6, "HSE06": -27.7, "DD-PBE0": -27.7, "r²SCAN's_slowest_and_fastest_cells": [-36.9, -17.7]}}, "by_cell": {"cell 1": {"search": "201 pulls and 17 bands met 180 sites and 16 converged saddles, in 14,068 force calls, of which the last 5,337 gained little or nothing.", "barrier_eV": {"r²SCAN": 4.1, "r²SCAN+rVV10": 4.1, "PBEsol": 3.93, "HSE06": 4.22, "DD-PBE0": 4.2}, "r²SCAN": {"lowest_site": {"film's_bonds_changed": {"broken": {"Hf–O": 1, "La–O": 5}, "made": {"La–O": 3}}, "neighbours_Å": "O 1.83, O 1.85, O 1.88, O 1.90, La 3.28", "guest's_Bader_charge_e": 2.13, "cell's_moment_μB": 0, "highest_filled_level": {"over_the_film's_valence_edge_eV": 1.03, "share_on_the_guest": 0.52}, "lowest_empty_level": {"over_the_film's_valence_edge_eV": 3.19, "share_on_the_guest": 0.44}, "film's_strain_energy_eV": 10.84, "atoms_within_3.6_Å_of_the_guest_xyz": "O 1.61 0.83 -0.25; O 0.39 -0.28 1.78; O -1.88 -0.02 0.13; O -0.15 -1.01 -1.60; Hf 2.60 0.12 1.68; La 1.38 -2.74 -0.57; La -0.58 3.23 0.07; O -0.16 2.65 -2.30; La -2.56 -0.88 -2.24; O 3.00 -1.69 0.78"}, "highest_top": {"distance_from_the_lowest_site_Å": 3.3, "film's_bonds_changed_since_then": {"broken": {"Hf–O": 3, "La–O": 8}, "made": {"La–O": 8}}, "neighbours_Å": "O 1.81, O 1.85, O 1.96, O 2.08, O 2.29", "guest's_Bader_charge_e": 2.18, "cell's_moment_μB": 0.0, "guest's_Hirshfeld_moment_μB": 0.01, "highest_filled_level": {"over_the_film's_valence_edge_eV": 2.13, "share_on_the_guest": 0.53}, "lowest_empty_level": {"over_the_film's_valence_edge_eV": 3.3, "share_on_the_guest": 0.32}, "film's_strain_energy_eV": 15.1, "atoms_within_3.6_Å_of_the_guest_xyz": "O -1.67 0.67 -0.24; O 0.76 0.72 -1.53; O -0.48 -0.27 1.88; O 1.71 0.55 1.05; O 1.29 -1.87 -0.29; La 3.13 0.25 -0.66; La -2.73 -0.95 1.45; La 1.22 -2.05 2.25; La -1.13 2.23 -2.13; O -0.34 3.46 -0.01; La 0.88 1.43 3.06; O -3.10 -1.63 -0.75"}, "hops": [{"top_eV": 4.1, "top_is": "the highest point of a pull or a band, as no saddle converged", "neighbours_at_the_top_Å": "O 1.81, O 1.85, O 1.96, O 2.08, O 2.29", "next_site_eV": 1.19, "neighbours_there_Å": "O 1.88, O 1.90, O 2.00, O 2.08, O 2.15, O 2.21", "guest_moves_Å": 2.1, "film's_largest_move_Å": 3.4, "lesser_sites_passed": 3}, {"top_eV": 3.3, "neighbours_at_the_top_Å": "O 1.94, O 1.95, O 1.96, O 1.99, O 2.04", "next_site_eV": 1.86, "neighbours_there_Å": "O 1.82, O 1.83, O 1.89, O 1.95", "guest_moves_Å": 4.1, "film's_largest_move_Å": 3.7, "lesser_sites_passed": 6}, {"top_eV": 3.56, "top_is": "the highest point of a pull or a band, as no saddle converged", "neighbours_at_the_top_Å": "O 1.84, O 1.93, O 1.94, O 2.00, O 2.51, La 3.32", "next_site_eV": 0.43, "neighbours_there_Å": "O 1.88, O 1.92, O 2.01, O 2.01, O 2.02, La 3.08, La 3.40", "guest_moves_Å": 1.9, "film's_largest_move_Å": 1.4, "lesser_sites_passed": 2}, {"top_eV": 4.03, "top_is": "the highest point of a pull or a band, as no saddle converged", "neighbours_at_the_top_Å": "O 1.92, O 1.94, O 1.99, O 2.08, O 2.09, O 2.52", "next_site_eV": 1.62, "neighbours_there_Å": "O 1.91, O 1.94, O 1.95, O 2.06, O 2.07, O 2.35", "guest_moves_Å": 1.8, "film's_largest_move_Å": 2.0, "lesser_sites_passed": 1}, {"top_eV": 3.21, "neighbours_at_the_top_Å": "O 1.74, O 1.82, O 2.03, O 2.04, La 2.94", "next_site_eV": 1.89, "neighbours_there_Å": "O 1.76, O 1.85, O 1.89, O 2.02", "guest_moves_Å": 2.0, "film's_largest_move_Å": 1.8, "lesser_sites_passed": 2}, {"top_eV": 4.07, "neighbours_at_the_top_Å": "O 1.73, O 1.78, O 1.84", "next_site_eV": 2.79, "neighbours_there_Å": "O 1.77, O 1.82, O 1.90, O 1.99", "guest_moves_Å": 1.7, "film's_largest_move_Å": 1.7}], "film's_bonds_changed_at_the_end": {"broken": {"Hf–O": 5, "La–O": 14}, "made": {"Hf–O": 5, "La–O": 14}}, "lasting_change_in_the_film_eV": 1.5}}, "cell 2": {"search": "317 pulls and 11 bands met 322 sites and 8 converged saddles, in 21,849 force calls, of which the last 10,337 gained little or nothing.", "barrier_eV": {"r²SCAN": 6.67, "r²SCAN+rVV10": 6.67, "PBEsol": 5.85, "HSE06": 6.65, "DD-PBE0": 6.69}, "r²SCAN": {"lowest_site": {"film's_bonds_changed": {"broken": {"Hf–O": 1, "La–O": 19}, "made": {"Hf–O": 3, "La–O": 16}}, "neighbours_Å": "O 1.82, O 1.86, O 2.00, O 2.06, O 2.16", "guest's_Bader_charge_e": 2.22, "cell's_moment_μB": 0, "highest_filled_level": {"over_the_film's_valence_edge_eV": 1.4, "share_on_the_guest": 0.5}, "lowest_empty_level": {"over_the_film's_valence_edge_eV": 3.2, "share_on_the_guest": 0.43}, "film's_strain_energy_eV": 10.85, "atoms_within_3.6_Å_of_the_guest_xyz": "O 0.61 1.60 0.65; O -1.50 -0.97 -0.52; O -0.84 -0.12 1.81; O 1.75 -0.93 -0.55; O 0.54 0.85 -1.91; Hf 0.47 -1.63 2.49; Hf 2.00 -0.39 -2.61; Hf -1.24 1.82 -2.57; La -1.53 3.04 0.61; O 1.10 -3.11 1.21; Hf -2.92 -1.01 1.70; O -2.76 1.93 -1.16"}, "highest_top": {"distance_from_the_lowest_site_Å": 6.4, "film's_bonds_changed_since_then": {"broken": {"Hf–O": 10, "La–O": 18}, "made": {"Hf–O": 8, "La–O": 26}}, "neighbours_Å": "O 1.86, O 1.94, O 1.95, O 1.95, O 1.97", "guest's_Bader_charge_e": 2.22, "cell's_moment_μB": 0, "highest_filled_level": {"over_the_film's_valence_edge_eV": 1.66, "share_on_the_guest": 0.47}, "lowest_empty_level": {"over_the_film's_valence_edge_eV": 3.08, "share_on_the_guest": 0.42}, "film's_strain_energy_eV": 17.44, "atoms_within_3.6_Å_of_the_guest_xyz": "O 0.88 1.63 -0.15; O 0.33 -0.57 -1.82; O 0.48 -1.81 0.54; O 0.26 0.15 1.93; O -1.31 0.99 -1.08; La -2.69 1.26 0.65; La 2.48 0.78 -1.68; Hf 1.86 -1.30 2.16; La 1.44 2.16 2.04; La 0.92 -2.69 -1.75; O 3.17 -0.98 0.59; O -1.07 2.68 2.00"}, "hops": [{"top_eV": 2.82, "top_is": "the highest point of a pull or a band, as no saddle converged", "neighbours_at_the_top_Å": "O 1.79, O 1.79, O 1.87, O 2.23", "next_site_eV": 0.05, "neighbours_there_Å": "O 1.83, O 1.87, O 2.01, O 2.06, O 2.15", "guest_moves_Å": 0.1, "film's_largest_move_Å": 0.9, "lesser_sites_passed": 1}, {"top_eV": 4.64, "top_is": "the highest point of a pull or a band, as no saddle converged", "neighbours_at_the_top_Å": "O 1.76, O 1.85, O 1.89, O 2.06", "next_site_eV": 0.39, "neighbours_there_Å": "O 1.84, O 1.92, O 2.02, O 2.06, O 2.13, O 2.31", "guest_moves_Å": 3.7, "film's_largest_move_Å": 3.9, "lesser_sites_passed": 4}, {"top_eV": 5.82, "top_is": "the highest point of a pull or a band, as no saddle converged", "neighbours_at_the_top_Å": "O 1.80, O 1.89, O 1.94, O 1.99, O 2.05", "next_site_eV": 0.9, "neighbours_there_Å": "O 1.86, O 1.89, O 2.03, O 2.09, O 2.09, O 2.45", "guest_moves_Å": 1.1, "film's_largest_move_Å": 3.5, "lesser_sites_passed": 1}, {"top_eV": 6.67, "top_is": "the highest point of a pull or a band, as no saddle converged", "neighbours_at_the_top_Å": "O 1.86, O 1.94, O 1.95, O 1.95, O 1.97", "next_site_eV": 1.26, "neighbours_there_Å": "O 1.83, O 1.83, O 1.89, O 1.92", "guest_moves_Å": 6.5, "film's_largest_move_Å": 4.7, "lesser_sites_passed": 7}, {"top_eV": 5.69, "top_is": "the highest point of a pull or a band, as no saddle converged", "neighbours_at_the_top_Å": "O 1.88, O 1.88, O 1.91, O 1.97, O 2.06, La 2.85", "next_site_eV": 1.58, "neighbours_there_Å": "O 1.82, O 1.85, O 1.87, O 1.90", "guest_moves_Å": 0.6, "film's_largest_move_Å": 1.7}, {"top_eV": 5.47, "neighbours_at_the_top_Å": "O 1.79, O 1.83, O 1.89, O 2.05", "next_site_eV": 2.31, "neighbours_there_Å": "O 1.79, O 1.84, O 1.90, O 2.11, O 2.38", "guest_moves_Å": 2.6, "film's_largest_move_Å": 3.3, "lesser_sites_passed": 7}], "film's_bonds_changed_at_the_end": {"broken": {"Hf–O": 17, "La–O": 35}, "made": {"Hf–O": 17, "La–O": 39}}, "lasting_change_in_the_film_eV": 1.91}}}, "doubts": ["Some of these results are doubtful; see the notes after them."], "notes_on_the_results": {"doubts": ["The highest top in cell 1 is the highest point of a pull or a band, as no saddle converged, so it's rough, and more often too high than too low.", "In cell 1 the guest leaves the film damaged, so a lower way probably exists, which may be a collective one.", "In the single step over the highest top in cell 1, one of the film's atoms moves 2.8 Å, and the guest only 0.4 Å. That may be what frees the guest, or a lower chain may avoid it.", "The highest top in cell 2 is the highest point of a pull or a band, as no saddle converged, so it's rough, and more often too high than too low.", "In cell 2 the guest leaves the film damaged, so a lower way probably exists, which may be a collective one."]}, "run_times": ["further relaxations at one charge, in r²SCAN at the searches' cutoff, in our DFT code, 2 runs (111 atoms): 157 to 160 s each on one H100.", "a stretch of the search for hops, in r²SCAN at the searches' cutoff, in our DFT code, 5 runs (111 atoms): 539 to 1,631 s each on one H100.", "searches for saddles and their ends with a learned potential, and not DFT, 4 runs (111 atoms): 783 to 896 s each on one shared H100.", "single points in r²SCAN, with the search for lower states, in our DFT code, 8 runs (110 to 111 atoms): 429 to 4,038 s each on 8 vCPUs (AMD EPYC 9755).", "single points in r²SCAN, then r²SCAN+rVV10, then PBEsol, with the search for lower states, in our DFT code, 5 runs (111 atoms): 713 to 2,189 s each on 8 vCPUs (AMD EPYC 9755).", "single points in HSE06, then DD-PBE0, with the search for lower states, in our DFT code, 5 runs (111 atoms): 48 to 137 s each on one H100.", "relaxations of the film with the guest taken out, in r²SCAN at the searches' cutoff, in our DFT code, 2 runs (110 atoms): 839 to 1,027 s each on 4 vCPUs (AMD EPYC 9755)."]}